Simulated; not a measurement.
{"formula": "Ca2Au3AlGe4", "space_group": "P-4m2", "property": "optical response and colour of a metal", "method": {"name": "r²SCAN", "program": "dft", "known_error": "In our tests on 21 metals, its reflectance near 633 nm missed the measured one by 4 percentage points in the median, but by 19 to 28 in copper, TiN and AuAl₂, and in an earlier test by 38 in VN."}, "notes": ["The spectrum is that of independent particles, without local fields or spin–orbit coupling. The free electrons' damping isn't calculated, but taken as 0.1 eV. The transitions between bands are smeared by 0.1 eV, and their lifetimes, which would smooth peaks and dips, are left out.", "A reflectance is a flat surface's at normal incidence, and the colour is that of its mirror reflection in daylight. They and ε are means over polarisations. The film is free-standing and has that mean ε, and the sunlight is AM1.5G. The sphere is far smaller than the wavelength, and a value for a range is a mean over photon energy. The dip is the lowest clear local minimum from 390 to 750 nm, and its place is only rough.", "r²SCAN puts the filled d bands of Au too high, so any transitions from them begin too low, in a true metal by some tenths of an eV.", "The lowest plasmon is taken as the first energy at which ε₁ rises through zero with an ε₂ under 2, or under 5 if that zero is sharp. The strongest peak of energy loss can lie far higher. Over 8 eV ε₁ often grazes zero, so the plasmon can be many eV wide, and another zero could have counted. Its energy hasn't been tested against measurement."], "structure": {"cell": {"a": 4.198, "c": 11.417}, "sites": [["Ca", "2g", 0, 0.5, 0.2489], ["Au", "1a", 0, 0, 0], ["Au", "2g", 0, 0.5, 0.6441], ["Al", "1b", 0.5, 0.5, 0], ["Ge", "1c", 0.5, 0.5, 0.5], ["Ge", "1d", 0, 0, 0.5], ["Ge", "2g", 0, 0.5, 0.8615]], "relaxed_in": "r²SCAN", "starting_structure": "a calculated one from the Alexandria database"}, "values": {"unscreened_plasma_energy_of_free_electrons_eV": 4.46, "least_unscreened_plasma_energy_over_polarisations_eV": 2.44, "polarisation_of_plasmon_and_onset": "across c", "lowest_plasmon_eV": 14.23, "interband_onset_eV": null, "reflectance_percent": {"450 nm": 48, "550 nm": 47, "633 nm": 50, "650 nm": 50}, "permittivity_at_633_nm": {"ε1": 4.2, "ε2": 20}, "dip_in_reflectance": {"wavelength_nm": 510, "reflectance_percent": 46}, "interband_ε2": {"0.5 eV": 40, "0.75 eV": 24, "1 eV": 21, "1.25 eV": 14, "1.5 eV": 12, "2 eV": 20, "3 eV": 19, "5 eV": 6.6}, "colour_CIELAB": {"L*": 75, "a*": 3, "b*": -1, "C*": 3}, "sunlight_absorbed_by_an_opaque_piece_percent": 44, "daylight_through_a_10_nm_film_percent": 25, "width_of_hyperbolic_range_eV": 0.0, "absorption_of_a_small_sphere_in_water_um2_per_um3": {"400 to 700 nm": 14, "700 to 1350 nm": 6.8}, "mean_interband_ε2_from_800_to_2500_nm": 20}, "ground_state": {"method": "r²SCAN", "program": "dft", "energy_above_hull_meV_per_atom": 86, "magnetic_order": "none"}, "notes_on_the_results": {"notes": ["The free electrons' plasma energy is 4.46 eV (5.2 across c and 2.4 along c). The plasmon is given for light polarised across c, where the crystal conducts best. That polarisation's ε₁ first rises through zero at 1.82 eV, but with an ε₂ of 13 that is too damped to count as a plasmon. The lowest zero that is sharp, or has little loss, is the plasmon at 14.23 eV.", "Up to 8 eV, the mean ε₂ of the transitions between bands has a local peak of 20 at 1.9 eV. For light polarised across c, the ε₂ of the transitions between bands is already over 1 at 0.3 eV, the lowest energy that is looked at, so no onset is given. A clear window, in which it stays under 1 just above the plasmon, is looked for only where the plasmon lies under 5 eV.", "At 633 nm, by axis, ε is 0.56 + 13i across c and 11 + 36i along c. Depending on the polarisation, it reflects 45% across c and 59% along c, a contrast of 14 points.", "The absorption of a small sphere of it in water has no strong, clear peak between 0.5 and 5 eV, but rises to 82 μm² per μm³ by 5 eV. The sphere's plasmon needs ε₁ near −3.5 and a small ε₂.", "From 0.53 eV to 1.82 eV, ε₁ is negative for one polarisation and positive for another, and that is the widest of several such stretches. But to count as hyperbolic it has to be larger in size than ε₂ in both, and no such range is 0.05 eV wide. Within that stretch it comes nearest at 1.27 eV, where ε is −13 + 15i across c and 13 + 15i along c."]}, "run_times": {"this_property": ["r²SCAN single point with independent-particle optics (10 atoms, 288 k-points, 137 bands, k·p interpolation between the k-points): 1.9 min on 4 vCPUs (AMD EPYC)."]}}